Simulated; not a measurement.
{"formula": "ScCrO3", "space_group": "Pnma", "property": "core-level shift in X-ray photoemission", "of": {"line": "Sc 2p", "reference": "scandium, in space group 194"}, "method": {"name": "r²SCAN without a U or spin–orbit coupling, with a core electron taken out of one atom in a supercell of 80 atoms, and the valence electrons relaxed (ΔSCF). Our own script subtracts the reference crystal's result", "program": "VASP 6.6.1, with our DFT code and pydefect 0.10.1 for a charged supercell's images", "known_error": "Our only tests on magnets were ten lines of Fe, Co, Ni, NiO, Co₃Sn₂S₂, CuBi₂O₄ and VN (to which r²SCAN gives moments), of which divalent Cu's lay 1.5 eV below the measured one, and the others from 0.7 below to 0.4 above, while in ionic oxides without moments most lines were about 1 eV too high."}, "notes": ["The hole leaves the supercell charged. The screening part includes a correction of +0.38 eV for its periodic images, with the electrons' permittivity of 5.8 to 6.1 that our DFT code gives in PBEsol+U.", "Counted from the valence band's top, as the known error's measurements of such crystals are too, a shift tells as much of that top as of the atom's charge. Counted from the Fermi level, as most spectra are, the line would lie higher by up to that top's real distance from the conduction band. The top is r²SCAN's, whose error differs between kinds of state, so a small shift between two crystals with unlike tops may be the functional's.", "A positive shift is a higher binding energy than the reference's. The initial-state part is from the level's depth in the ground state, and the screening part is positive where the hole is screened less well than in the reference. Satellites, vibrations and surfaces are left out.", "The level's depth is from the crystal's own cell, and the screening part from two runs of the supercell with the same settings, with the hole and without. There the hole's atom is a species of its own, and the others may have softer PAW files.", "The reference was calculated at its measured structure.", "The remaining notes are on the crystal's structure and ground state.", "In our tests on oxides, the gap in r²SCAN with a U missed measured ones by 0.5 eV on average, and was about as often too wide as too narrow.", "r²SCAN+U can choose the wrong magnetic order, or give one to a crystal that really has none."], "structure": {"cell": {"a": 5.359, "b": 7.403, "c": 5.026}, "sites": [["Sc", "4c", 0.0718, 0.25, 0.4748], ["Cr", "4a", 0, 0, 0], ["O", "4c", 0.4395, 0.25, 0.6388], ["O", "8d", 0.1911, 0.5701, 0.6847]], "relaxed_in": "r²SCAN+U (U = 1 eV on Cr)", "starting_structure": "a calculated one from the Materials Project"}, "values": {"binding_energy_from_the_valence_band_top_eV": 399.92, "binding_energy_shift_eV": 1.62, "initial_state_part_eV": -0.47, "screening_part_eV": 2.09, "counted_from": "the valence band's top", "reference_counted_from": "the Fermi level"}, "ground_state": {"method": "r²SCAN+U", "program": "our DFT code", "energy_above_hull_meV_per_atom": 23, "magnetic_order": "antiferromagnetic"}, "notes_on_the_results": {"notes": ["The spins were started in the crystal's antiferromagnetic order, but without its U. The reference, scandium, is calculated with no moments allowed, so any shift includes what the moments themselves do."]}, "run_times": {"this_property": ["Our DFT code, PBEsol+U DFPT permittivity and Born charges with their ground state (20 atoms, 96 k-points, further k-points of its own for the field's response, spin-polarised): 54 s on 16 vCPUs (AMD EPYC).", "pydefect, image-charge correction: 2 s on 4 vCPUs (AMD EPYC).", "Its runs, timed or not, include those on its reference."]}}